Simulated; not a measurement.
{"formula": "Sc5Ir4Pt", "space_group": "P4/mmm", "property": "Bader charges", "method": {"name": "r²SCAN, with Bader's analysis of the density", "program": "our DFT code", "known_error": "In our tests on over 100 crystals, our DFT code's and VASP's mean charges of an element differed by 0.01 e in the median, and by about 0.3 e at most, in perchlorates, where our DFT code's match a calculation with all the electrons."}, "notes": ["A Bader charge is not an oxidation state: in a salt it's usually smaller, and in an alloy it also counts how the atoms share the space.", "Our own script averages the atoms' charges, and gives any maximum of the density on a bond between two like atoms of a non-metal or metalloid to those atoms.", "Electrons between the atoms, as in an electride, count as an atom's unless the density has a maximum there.", "The values leave out spin–orbit coupling."], "values": {"mean_charges_e": {"Sc": 1.64, "Ir": -1.67, "Pt": -1.54}, "mean_basin_volumes_Å3": {"Sc": 9.6, "Ir": 23.9, "Pt": 24.4}}, "structure": {"cell": {"a": 3.171, "c": 16.713}, "sites": [["Sc", "1a", 0, 0, 0], ["Sc", "2g", 0, 0, 0.1972], ["Sc", "2g", 0, 0, 0.3956], ["Ir", "2h", 0.5, 0.5, 0.0988], ["Ir", "2h", 0.5, 0.5, 0.2975], ["Pt", "1d", 0.5, 0.5, 0.5]], "relaxed_in": "r²SCAN", "starting_structure": "a calculated one from the Alexandria database"}, "ground_state": {"method": "r²SCAN", "program": "our DFT code", "energy_above_hull_meV_per_atom": 8, "magnetic_order": "none"}, "run_times": {"this_property": ["Our DFT code, r²SCAN single point with Bader charges (10 atoms, 484 k-points): 21 s on 4 vCPUs (AMD EPYC)."]}}